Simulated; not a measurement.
{"film": "amorphous In–Ga oxide (In:Ga = 3:1)", "defect": "one H in an oxygen vacancy", "method": "Plane-wave PAW DFT in VASP 6.6.1, with the potentials In_d, Ga_d_GW, Zn, O and H, at 450 eV, in a periodic amorphous cell of about 72 metal atoms, made self-consistent at the one k-point (¼, ¼, ¼). Each run begins with a rough one in PBEsol, which in a charged cell gives a BRMIX warning, as it starts from neutral atoms. Every run is a single point at a structure that r²SCAN relaxed in our DFT code, in a cell that a learned potential had quenched. A defect's structure is a minimum from a search about one site. It needn't be the lowest there, nor its charge the stable one. The cell has one defect for about 100 O, and a uniform background cancels any charge. Its O are matched to the perfect film's by the least movement, which also names any vacant site, and a distance from the defect is from the nearest of that site and its H. r²SCAN and LAK are meta-GGAs, and HSE06 is a screened hybrid. A shift is a core electron's binding energy, as XPS sees it, less its element's mean in the perfect cell. An initial-state shift has no hole, and is that of the depth of r²SCAN's 1s level, for the metals too. A shift with the hole comes from the cost in total energy of taking an electron from one atom's O 1s, In 3d, Ga 2p or Zn 2p shell and out of the cell, while the valence electrons relax, without spin, and the atoms and the other core electrons are held. That cost less the 1s level's depth is set against its mean over eight O, or two atoms of that metal, drawn at random from the perfect cell, and the difference is added to the initial-state shift. A defect's cell is aligned with the perfect one on the levels of the half of the atoms that lie furthest from the defect. The atoms described are any hydroxyl's O, the nearest metal to any H on metal and, where electrons are trapped, the nearby metal or pair of metals whose spheres gain most s electrons in r²SCAN. Beside an H, those must also match the metals that hold the electrons in our DFT code. If that leaves no O or no metal, the most changed one is added, which is that within 4 Å whose 1s level the defect moves most, up or down. In, Ga and Zn count as bonded to O within 2.65, 2.35 and 2.5 Å, and to H within 2.45, 2.2 and 2.25, and H to O within 1.3.", "film's_making": "The film is modelled by 8 cubic, periodic and stoichiometric cells of 180 atoms, with no surface and no hydrogen of their own. A learned potential cooled each from a melt, at 10 K/ps from 1,900 to 700 K, at no pressure. r²SCAN relaxed the cells to zero pressure, though a cube keeps a shear stress of about 1 GPa, and aged them: it put a vacancy (neutral, and +2) or a proton at each O, or a hydride beside each metal atom, relaxed, undid that and relaxed again, and kept any form that was over 0.04 eV lower with no O–O or metal–metal bond. A wider search can still find lower ones. A sputtered or ALD film isn't made so, and its structure may differ.", "known_errors": "An initial-state shift can have the wrong sign beside a defect: in our first 450 or so defects, r²SCAN's hole added 0.4 to 1.0 eV at a hydroxyl, and took 0.3 to 1.0 eV from a metal with trapped electrons, 0.2 ± 0.1 from a hydride's metal and 0.1 ± 0.2 from an O beside a vacancy. Beside a charged defect that was alone, with no free carriers, the shifts would be roughly 0.2 eV higher for each positive charge and lower for each negative one, which can be 100% of them, and that isn't added. The few drawn atoms leave the zero of the shifts with a hole unsure by about 0.04 eV, or 8% of a shift of 0.5 eV. In five defects' cells, a cutoff of 600 eV or four k-points moved r²SCAN's shifts by at most 0.01 eV, or 2% of their mean size. Between gases, such shifts were within about 5% of those of PySCF with all electrons, though each metal had only two or three gases. No larger cell was tried, and no second code has repeated a film.", "lab_check": "Against hydroxyls' measured O 1s shifts in eight crystalline hydroxides and oxyhydroxides, r²SCAN's were 14% (0.16 eV) off on average, mostly too small, which passes our bar of 25%. LAK's and HSE06's were 12% off. In amorphous InGaZnO₄, ZnGa₂O₄ and ZnAl₂O₄, seven separations of O 1s from a metal's line, less the same in that metal's own oxide, were 92% (0.23 eV) off in r²SCAN, which misses that bar, though the sources themselves scatter by 0.1 to 0.3 eV. The shifts of metal–metal bonds in GaSe and InSe had the right sign and were 33% too small, but are too few for a test. No shift at a vacancy or a hydride was checked.", "series": "XPS shifts: single H atoms in oxygen vacancies in amorphous In–Ga oxide (In:Ga = 3:1)", "cell": {"name": "cell 5, site 78", "atoms_with_no_defect": "In54 Ga18 O108", "side_Å": 13.21, "film's_density_g/cm³": 6.51}, "charge": "+1", "hydrogen_is": "H on metal", "metals_about_the_vacant_site_in_the_perfect_film": "In3Ga", "atoms_within_4_Å_of_the_defect_or_described_below,_by_their_numbers_in_this_cell,_xyz_in_Å": "the vacant site: 0.13 0.06 0.36; H 179: 0.00 0.00 0.00; In 38: 1.27 -0.63 -1.21; In 11: -1.30 -1.34 0.40; Ga 67: 1.31 1.14 1.73; O 112: 0.24 2.28 0.62; O 145: 2.63 0.45 0.35; O 132: 0.38 -2.54 -0.25; In 41: -1.84 1.90 0.10; O 77: 0.11 0.43 3.00; O 110: -2.44 0.20 1.19; O 149: -1.38 1.47 -1.89; O 155: -2.32 -1.69 -1.34; O 137: 0.05 -1.47 -2.81; O 148: 2.07 1.11 -2.29; O 160: 2.38 -0.43 2.82; In 7: -1.77 -0.40 -2.96; Ga 66: 3.58 -0.82 1.42; Ga 64: 0.86 -1.22 3.80; O 86: 2.85 -1.54 -2.04; O 105: -2.28 -2.71 1.66; In 2: 0.48 2.00 -3.34; O 92: 2.46 2.43 2.45", "atoms": [{"line": "O 1s of atom 145", "is": "the most changed O within 4 Å", "neighbours_(and_how_many_O_each_metal_has)": "Ga at 1.91 Å (4 O), Ga at 2.03 Å (5 O), In at 2.31 Å (6 O), In at 2.34 Å (5 O)", "from_the_defect_Å": 2.53, "in_the_perfect_film": "Ga at 1.88 Å (4 O), Ga at 2.15 Å (6 O), In at 2.18 Å (6 O), In at 2.38 Å (6 O)", "moved_from_there_Å": 0.2, "initial-state_shift_in_r²SCAN_eV": 0.62, "of_which_the_change_from_the_perfect_film_eV": 0.41, "shift_with_the_hole_eV": {"r²SCAN": 0.52, "LAK": 0.54, "HSE06": 0.51}}, {"line": "In 3d of atom 38", "is": "the nearest metal to an H on metal", "neighbours": "O at 2.01, 2.18, 2.19, 2.31 and 2.34 Å; H at 1.86 Å; nearest metal In at 3.12 Å", "from_the_defect_Å": 1.86, "in_the_perfect_film": "O at 2.01, 2.07, 2.19, 2.20, 2.37 and 2.38 Å; nearest metal In at 3.20 Å", "moved_from_there_Å": 0.02, "initial-state_shift_in_r²SCAN_eV": 0.1, "of_which_the_change_from_the_perfect_film_eV": 0.31, "shift_with_the_hole_eV": {"r²SCAN": -0.05, "LAK": -0.07, "HSE06": -0.07}}], "other_atoms_within_4_Å": {"columns": "the atom (and its neighbours), its distance from the defect in Å, its initial-state shift in r²SCAN, and the change in that from the perfect film, in eV", "rows": ["In 11 (4 O and 1 H, was 5 O) 1.91 0.29 0.33", "Ga 67 (5 O, was 6 O) 2.11 0.26 0.34", "O 112 (In2Ga) 2.24 0.26 0.32", "O 132 (In4) 2.58 0.40 0.12", "In 41 (5 O) 2.65 0.52 0.28", "O 77 (InGa2) 2.67 -0.18 0.37", "O 110 (In3, was In4) 2.70 -0.15 0.24", "O 149 (In4) 2.77 0.42 -0.08", "O 155 (In3) 3.17 -0.20 0.08", "O 137 (In3) 3.18 -0.49 0.05", "O 148 (In4) 3.28 0.21 0.07", "O 160 (InGa3) 3.37 0.03 0.07", "In 7 (6 O) 3.48 -0.19 0.02", "Ga 66 (4 O) 3.72 0.26 0.14", "Ga 64 (5 O) 3.75 -0.28 0.07", "O 86 (In3) 3.83 -0.49 0.01", "O 105 (In3Ga) 3.89 0.98 0.03", "In 2 (6 O) 3.92 0.39 0.00", "O 92 (In3Ga) 3.93 -0.03 0.22"]}, "initial-state_shifts_in_r²SCAN_of_the_cell's_107_O": {"mean_change_from_the_perfect_film_of_the_13_within_4_Å_eV": 0.15, "greatest_eV": {"here": 0.98, "at_the_same_sites_in_the_perfect_film": 0.95}, "number_over_+0.8_eV": {"here": 1, "at_the_same_sites_in_the_perfect_film": 1}}, "rough_addition_to_the_shifts_beside_the_defect_if_it_were_alone,_with_no_background_or_free_carriers,_as_a_point_charge_in_the_film's_calculated_static_permittivity_eV": 0.17, "mean_seconds_for_one_hole_on_16_vCPUs,_with_the_last_two_starting_from_r²SCAN's_orbitals": {"the start in PBEsol": 318, "r²SCAN": 528, "LAK": 739, "HSE06": 2957}, "run_times": ["r²SCAN ground state, with core levels and field gradients, in VASP, 2 runs (180 atoms): 562 to 666 s each on 16 vCPUs (AMD EPYC).", "single points with a core hole in r²SCAN, then LAK, then HSE06, in VASP, 2 runs (180 atoms): 3,922 to 5,167 s each on 16 vCPUs (AMD EPYC).", "LAK ground state, with core levels and field gradients, in VASP (180 atoms): 766 s on 16 vCPUs (Intel Xeon).", "HSE06 ground state, with core levels and field gradients, in VASP (180 atoms): 3,028 s on 16 vCPUs (AMD EPYC)."]}